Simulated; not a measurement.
{"film": "amorphous In–Zn oxide (In:Zn = 1:2)", "defect": "one added H", "method": "Plane-wave PAW DFT in VASP 6.6.1, with the potentials In_d, Ga_d_GW, Zn, O and H, at 450 eV, in a periodic amorphous cell of about 72 metal atoms, made self-consistent at the one k-point (¼, ¼, ¼). Each run begins with a rough one in PBEsol, which in a charged cell gives a BRMIX warning, as it starts from neutral atoms. Every run is a single point at a structure that r²SCAN relaxed in our DFT code, in a cell that a learned potential had quenched. A defect's structure is a minimum from a search about one site. It needn't be the lowest there, nor its charge the stable one. The cell has one defect for about 100 O, and a uniform background cancels any charge. Its O are matched to the perfect film's by the least movement, which also names any vacant site, and a distance from the defect is from the nearest of that site and its H. r²SCAN and LAK are meta-GGAs, and HSE06 is a screened hybrid. A hyperfine coupling, as ESR or ENDOR sees it, is between the cell's one unpaired electron and a nucleus, with the atoms at rest, scalar relativity and no spin–orbit coupling. It has an isotropic (Fermi contact) part and a dipolar one, and its principal values include both. The core's polarisation is included for O, and left out for the metals. The nuclear g-factors are 5.586 for ¹H, −0.758 for ¹⁷O, 1.231 for ¹¹⁵In, 1.344 for ⁶⁹Ga and 0.350 for ⁶⁷Zn, from PySCF's table. An atom's spin is that within its own sphere, so the atoms' spins add up to less than one, and H's small sphere holds only about 37% of a neutral H atom's. The spread is the share of the atoms over which the spin lies, by the participation ratio of their spins' sizes. The pattern's standard deviation is that in field of all the ESR lines together, resolved splittings included, from the couplings of all the cell's In, Ga and H, taken as those isotopes, over all directions, at a g of 2 and in a much greater field. It isn't one line's width, and where one nucleus gives most of it, ESR may see separate lines. In, Ga and Zn count as bonded to O within 2.65, 2.35 and 2.5 Å, and to H within 2.45, 2.2 and 2.25, and H to O within 1.3. Sites with no such form, which can be most of them, give no value. Two sites that lead to one form count once, and a quantity is over those that have it in all its methods.", "film's_making": "The film is modelled by 7 cubic, periodic and stoichiometric cells of 156 atoms, with no surface and no hydrogen of their own. A learned potential cooled each from a melt, at 10 K/ps from 1,900 to 700 K, at no pressure. 1 more of this film's cells was dropped for beginning to crystallise. r²SCAN relaxed the cells to zero pressure, though a cube keeps a shear stress of about 1 GPa, and aged them: it put a vacancy (neutral, and +2) or a proton at each O, or a hydride beside each metal atom, relaxed, undid that and relaxed again, and kept any form that was over 0.04 eV lower with no O–O or metal–metal bond. A wider search can still find lower ones. A sputtered or ALD film isn't made so, and its structure may differ.", "known_errors": "Such a form is almost never the stable one, and many sites have none. Of about 2,100, 99% lay over the mean of the two neighbouring charges in HSE06, and a neutral H atom by 1.7 to 3.2 eV. In eight small radicals in r²SCAN, each element's largest principal values were on average within 3% of those of PySCF with all electrons. In another, whose spin lies in a p orbital of O, r²SCAN's isotropic part there was 50% too large, and HSE06's 4%. At a Zn with spin in its d shell, the core's term that is left out can exceed the isotropic coupling. In six defects' cells in r²SCAN, four k-points moved the largest isotropic coupling by at most 3%, though in three the gap closed, so a larger cell, which wasn't tried, might not hold the electron so. LAK's and HSE06's values are at r²SCAN's structure, and would differ at their own. No second code has repeated a film.", "lab_check": "Against the largest principal values at ten nuclei, of interstitial Zn in ZnSe, H in CaF₂, muonium in MgO and the radicals ZnH, GaO and InO, HSE06's median miss was 5%, with eight within 30%, which passes our bars of 15% and three quarters. r²SCAN's was 5%, and LAK's 6%. But the only Ga and In among them, in GaO and InO, were 46 and 68% too small in HSE06, 30 and 44% in r²SCAN, and 10 and 12% in LAK. We found no measured coupling of a vacancy, or in a film.", "summary_of": "Hyperfine couplings", "density_g/cm³": 6.17, "cells": 6, "the standard deviation of the whole ESR pattern at charge 0 (with a neutral H atom or a hole on O), in mT": {"values": 12, "how_many_of_those_are_of_a_form_that": {"relaxes to another structure in HSE06": 1, "relaxes to another structure in HSE06, and ionises": 8}, "mean": {"r²SCAN": 17.9, "LAK": 17.2, "HSE06": 21.4}, "standard_deviation": {"r²SCAN": 5.2, "LAK": 4.5, "HSE06": 6.5}, "least": {"r²SCAN": 10.3, "LAK": 10.7, "HSE06": 13.6}, "most": {"r²SCAN": 26.1, "LAK": 25.7}}, "¹H's isotropic coupling at an H that isn't a hydroxyl's at charge 0 (with a neutral H atom or a hole on O), in MHz": {"values": 12, "how_many_of_those_are_of_a_form_that": {"relaxes to another structure in HSE06": 1, "relaxes to another structure in HSE06, and ionises": 8}, "mean": {"r²SCAN": 666, "LAK": 652, "HSE06": 791}, "standard_deviation": {"r²SCAN": 210, "LAK": 214, "HSE06": 180}, "least": {"r²SCAN": 311, "LAK": 295, "HSE06": 486}, "most": {"r²SCAN": 1184, "LAK": 1186, "HSE06": 1210}, "mean_by_the_atom's_neighbours,_or_for_a_hydroxyl's_H_by_its_O's": {"InZn (4 values)": {"r²SCAN": 676, "LAK": 656, "HSE06": 801}, "Zn2 (4 values)": {"r²SCAN": 500, "LAK": 485, "HSE06": 652}}}, "⁶⁷Zn's isotropic coupling at the metal with the most spin at charge 0 (with a neutral H atom or a hole on O), in MHz": {"values": 12, "how_many_of_those_are_of_a_form_that": {"relaxes to another structure in HSE06": 1, "relaxes to another structure in HSE06, and ionises": 8}, "mean": {"r²SCAN": -36, "LAK": -36, "HSE06": -41}, "standard_deviation": {"r²SCAN": 22, "LAK": 22, "HSE06": 24}, "most": {"r²SCAN": 5, "LAK": 4, "HSE06": 4}}}